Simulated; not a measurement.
{"step": "Al(N(CH3)2)Br2* → AlBr2* + N(CH3)2*", "face": "Al₃Ta(110)", "about": "Part of a network of reactions for the thermal atomic layer deposition of Al3Ta on itself. The slab was cut from the crystal at rev-vdW-DF2's lattice (a = 3.846, c = 8.550 Å), and is 8.1 Å thick, with its lowest 57% of atoms held and Al outermost. In rev-vdW-DF2 it had the lowest surface energy of 23 endings of 9 low-index faces that aren't polar, each in its smallest cell, at chemical potentials midway between those of the film's equilibria with its two neighbouring solids. In rev-vdW-DF2's tests of this slab with Cl, CO and an adatom, a finer k-mesh than the energies' moved an energy of adsorption by up to 0.01 eV (0.7%), a wider cell (where the site was the same) by 0.01 eV (0.6%), and more held layers by 0.04 eV (2.3%), where the percentages are of those energies' mean size.", "method": "Plane-wave PAW DFT in our DFT code. rev-vdW-DF2 made the structures and vibrations, from starts that learned potentials proposed, and r²SCAN+rVV10, optB88-vdW and RPBE are single points on those structures. optB88-vdW is close kin to rev-vdW-DF2, so their agreement shows little, and RPBE has no dispersion, so it binds large fragments too weakly. A star marks what is adsorbed. Each fragment is alone in its cell on a clean face, where a film that grows is crowded and rough. Energies are electronic, with no zero-point energy unless they say so. The slab is Al66Ta18, with its lowest 48 atoms held, in a cell of 1.40 nm² by 25 Å, with a dipole correction. Its k-mesh is 2×2 shifted for structures and 3×3 for energies, which are extrapolated from a Gaussian smearing of 0.2 eV. Each energy had a search for lower electronic states. rev-vdW-DF2's also tested for a magnet, and the other methods have spin only where it found one. Wavenumbers are with the slab held still, so by the reduced mass the stretch of a bond to one of its atoms is too low, by up to about half where that atom is much the lighter. Reactants and products are each at their lowest found, and apart, from runs that aren't among those timed here. Free molecules and solids were relaxed in rev-vdW-DF2 too, in cells and meshes of their own, and each method has one cutoff for them and the slab. Atoms count as bonded within 1.22 times the sum of their covalent radii plus 0.1 Å, and hollows of different stacking aren't told apart.", "search": "The learned potential PET-MAD began 18 scans and 40 guesses with the bonds half made, and refined the lowest, which it also tried at 24 other places. Another learned potential climbed from 32 copies of the lowest tops. DFT tried 3 of the lowest paths, and a lower one may exist. Moves between sites and conformers are taken to be faster than the step. One calculator jumped between all these structures, which is the likely cause of any warning on its trajectory's energy.", "known_errors": ["Against 15 barriers of small molecules on Ru, Rh, Ir and NiAl, derived from measurements (three are those of functionals that match molecular beams, one of them RPBE), the mean absolute error was 0.41 eV (46% of the mean size) in rev-vdW-DF2, 0.50 (55%) in r²SCAN+rVV10, 0.35 (39%) in optB88-vdW and 0.16 (18%) in RPBE. On average rev-vdW-DF2 put the 7 from the gas 0.56 eV (77%) too low, the 5 splittings on the surface 0.29 eV (31%) too low and the 3 recombinations 0.28 eV (22%) too high. In rev-vdW-DF2, 29 differences between them of over 0.2 eV (0.87 on average) were 58% off, and 86% had the right sign. So rev-vdW-DF2 missed our pass mark (0.2 eV and 25%, with differences under 50% off and 85% right in sign). RPBE met it. Trends between faces are barely tested. No measured case had a halogen, a precursor or a large ligand, or was on Mo or a silicide.", "In all 26 whole reactions that were checked against tabulated enthalpies (of metal halides, carbonyls and RuO₄), all four methods put the way from the gaseous precursor to the film too far uphill, by a mean 1.6 to 1.9 eV a molecule (47% to 57% of the mean size). Their spread doesn't show this error, and how it's shared among the steps is unknown.", "A random 162 steps were searched again on PET-MAD alone, about three times as hard and from another seed. In rev-vdW-DF2 its top was over 0.1 eV lower (about 14% of a typical barrier) in 24, and that much higher in 11. Only 10 of the lower ones were converged saddles that lead to the products, and those were at most 0.5 eV lower.", "As a test of the program alone, VASP made r²SCAN+rVV10 single points on the same structures for 1099 steps of smaller fragments without spin. Its barriers differed from our DFT code's by a mean 0.004 eV (0.6% of their mean size), and by at most 0.03."], "outcome": "The top is a saddle that was converged on DFT's forces, with a negative curvature along its mode. DFT relaxations from its two sides gave the structures before and after it. Those could stop at 0.05 eV/Å, so either may be a shelf and no true minimum.", "top_above_the_reactants_eV": {"rev-vdW-DF2": 1.08, "r²SCAN+rVV10": 1.19, "optB88-vdW": 1.11, "RPBE": 1.02, "range": "0.17 eV, 15% of their mean size (0.11 eV without RPBE)"}, "top_above_the_free_molecule_eV": {"rev-vdW-DF2": -1.74, "r²SCAN+rVV10": -1.79, "optB88-vdW": -1.72, "RPBE": -0.53, "range": "1.26 eV, 87% of their mean size (0.07 eV without RPBE)", "signs": "agree"}, "reaction_energy_eV": {"rev-vdW-DF2": 0.59, "r²SCAN+rVV10": 0.68, "optB88-vdW": 0.63, "RPBE": 0.42, "range": "0.26 eV, 45% of their mean size (0.09 eV without RPBE)", "signs": "agree"}, "rates": {"about": "By transition-state theory, at kT/h over the highest in free energy of the top and the two sides, with no tunnelling, diffusion or count of equivalent paths. Where two fragments meet, a constant is per site, and is to be multiplied by both coverages. The adsorbate's atoms vibrate harmonically on a rigid slab, with imaginary modes and those under 50 cm⁻¹ raised to that, which understates the entropy of what is loosely bound.", "°C": [200, 300, 400], "forward": {"rev-vdW-DF2_zero_point_change_to_the_top_eV": -0.05, "rev-vdW-DF2_prefactor_over_the_top_at_300_°C_per_s": "1.7e+13", "log10_rate_constant_per_s": {"rev-vdW-DF2": [2.1, 4.1, 5.5], "r²SCAN+rVV10": [1.0, 3.2, 4.7], "optB88-vdW": [1.9, 3.9, 5.3], "RPBE": [2.8, 4.7, 6.0], "range": [1.8, 1.5, 1.3], "range_without_RPBE": [1.1, 0.9, 0.8]}}, "backward": {"rev-vdW-DF2_zero_point_change_to_the_top_eV": -0.02, "rev-vdW-DF2_prefactor_over_the_top_at_300_°C_per_s": "4.6e+12", "log10_rate_constant_per_s": {"rev-vdW-DF2": [7.7, 8.5, 9.2], "r²SCAN+rVV10": [7.4, 8.4, 9.0], "optB88-vdW": [7.8, 8.7, 9.3], "RPBE": [6.5, 7.6, 8.4], "range": [1.3, 1.1, 0.9], "range_without_RPBE": [0.4, 0.3, 0.3]}}, "from_the_gas": {"about": "Of an ideal gas that is trapped at every collision, and then either leaves or takes this step, on 15 sites a nm².", "collisions_per_site_and_s_at_10_Pa": [5300.0, 4800.0, 4500.0], "log10_chance_per_collision": {"rev-vdW-DF2": [0.0, 0.0, 0.0], "r²SCAN+rVV10": [0.0, 0.0, 0.0], "optB88-vdW": [0.0, 0.0, 0.0], "RPBE": [-0.3, -0.9, -1.4], "range": [0.3, 0.9, 1.4], "range_without_RPBE": [0.0, 0.0, 0.0]}}}, "in_rev-vdW-DF2": {"apart": {"Al(N(CH3)2)Br2*": "Al to 4 Al and 1 Ta; Br to 1 Al; N to 1 Al", "AlBr2*": "Al to 4 Al and 1 Ta; Br to 1 Al (×2)", "N(CH3)2*": "N to 2 Al"}, "along_the_path": {"before": {"eV_against_the_top_on_the_structures_mesh": -1.08, "parting_Al1–N8_Å": 1.99, "bonded": "Al to 4 Al and 1 Ta; Br to 1 Al; N to 1 Al"}, "top": {"eV_against_the_top_on_the_structures_mesh": 0.0, "parting_Al1–N8_Å": 2.95, "bonded": "Al to 4 Al and 1 Ta; Br to 1 Al (×2); N to 1 Al"}, "after": {"eV_against_the_top_on_the_structures_mesh": -0.47, "parting_Al1–N8_Å": 3.73, "bonded": "Al to 4 Al and 1 Ta; Br to 1 Al (×2); N to 2 Al"}}, "at_the_top": {"bonds_to_the_slab_Å": {"Al1–Ta(s)": [2.61], "Al1–Al(s)": [2.87, 2.89, 2.96, 2.98], "Br2–Al(s)": [2.83], "Br3–Al(s)": [2.91], "N8–Al(s)": [1.91]}, "own_bonds_Å": {"Al1–Br2": 2.39, "Al1–Br3": 2.41, "C4–N8": 1.47, "N8–C9": 1.46}, "bader_charge_e": -1.18, "bader_charges_e": {"Al1": 1.17, "Br2": -0.78, "Br3": -0.77, "C4": 0.31, "N8": -1.4, "C9": 0.31}, "work_function_eV": {"clean": 4.01, "with_it": 4.06}, "d_band_centre_of_the_bonded_atoms_when_clean_eV": 0.47, "largest_move_of_a_slab_atom_Å": 0.17, "wavenumbers_cm-1": "180i 24 38 49 76 80 96 125 146 155 179 218 228 262 318 340 360 478 912 1033 1067 1111 1120 1217 1387 1407 1408 1423 1437 1463 2860 2874 2905 2923 2978 2986", "structure_Å": "Al1 0.00 0.00 1.40; Br2 1.33 -1.43 2.78; Br3 -0.65 1.85 2.80; C4 -2.06 -3.07 2.77; H5 -1.62 -3.92 2.22; H6 -3.04 -3.40 3.17; H7 -1.40 -2.85 3.63; N8 -2.20 -1.90 1.90; C9 -2.90 -0.84 2.62; H10 -3.91 -1.17 2.93; H11 -2.36 -0.54 3.54; H12 -3.02 0.05 1.98; Ta(s) -0.05 0.03 -1.21; Al(s) -1.44 2.22 0.03; Al(s) 1.36 -2.15 0.04; Al(s) 1.36 2.20 -0.05; Al(s) -1.48 -2.11 0.15"}}, "notes": ["No barrier was sought between the gas and its adsorbed state."], "run_times": ["a search for a fragment's poses with the learned potential PET-MAD (96 atoms): 893 s on 16 vCPUs (Intel Xeon).", "a search for a step's saddles with the learned potential PET-MAD (96 atoms): 976 s on 16 vCPUs (AMD EPYC).", "rev-vdW-DF2 search for a saddle and its ends in our DFT code, with the learned potential PET-MAD choosing the steps, 2 runs (96 atoms): 475 to 607 s each on 16 vCPUs (AMD EPYC, Intel Xeon).", "rev-vdW-DF2 relaxation of a slab in our DFT code (84 atoms): 35 s on 16 vCPUs (AMD EPYC).", "rev-vdW-DF2 single point on a slab in our DFT code, with a search for lower electronic states, 3 runs (84 to 96 atoms): 18 to 310 s each on 16 vCPUs (AMD EPYC).", "r²SCAN+rVV10 single point on a slab in our DFT code, with a search for lower electronic states, 2 runs (84 to 96 atoms): 126 to 234 s each on 16 vCPUs (AMD EPYC).", "optB88-vdW single point on a slab in our DFT code, with a search for lower electronic states, 2 runs (84 to 96 atoms): 29 to 53 s each on 16 vCPUs (AMD EPYC).", "RPBE single point on a slab in our DFT code, with a search for lower electronic states, 2 runs (84 to 96 atoms): 28 to 59 s each on 16 vCPUs (AMD EPYC, Intel Xeon).", "searches for saddles and their ends with a learned potential, and not DFT (96 atoms): 43 s on one shared H100.", "rev-vdW-DF2 force constants of an adsorbate by finite differences in our DFT code, 2 runs (96 atoms): 1,300 to 2,012 s each on 16 vCPUs (Intel Xeon)."]}